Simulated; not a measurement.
{"film": "amorphous InGaZnO₄ of low density (5.53 g/cm³)", "defect": "one N in place of an O", "series": "N atoms in place of O in amorphous InGaZnO₄ of low density (5.53 g/cm³), from site to site", "method": "Plane-wave PAW DFT in our DFT code, at the one k-point (¼, ¼, ¼) and at the film's own fixed lattice. r²SCAN found the structures, with the middle of a smooth cutoff at 330 eV in the searches and then at 540 eV. HSE06, DD-PBE0 and HISS are single points at those structures, at 510 eV. DD-PBE0 has 1/ε∞ = 0.292 of exact exchange, by the film's calculated ε∞, and HISS is a double range-separated hybrid. An even number of electrons was relaxed without spin, and then tested for a lower magnetic state in r²SCAN, but not in the hybrids. \"HSE06, relaxed\" is no single point, but has each structure converged again in HSE06. At each charge DFT relaxed starting structures about the site. Where a first round of those gave a form of the wanted sort, with an even number of electrons, a learned potential proposed more. The lowest form of that sort was taken, which needn't be the lowest in the cell. Where hops were searched, it then settled, step by step, into any lower minimum that it reaches with its charge kept, either over less than 0.2 eV or, if that minimum is no hop away, by a way no higher than its lowest hop. The film wasn't annealed about it. At −1 it's the ion N³⁻ at the chosen O's site, or within 2.5 Å of it. At 0 that N has one hole, and at +1 it's bonded to a neighbouring O, wherever the two then lie. A lone N with two holes, or one that is bonded to several O, wasn't searched. A single hole counts as trapped if two atoms have at least 0.45 of its spin in r²SCAN, by Hirshfeld's moments. r²SCAN tends to spread a hole, and to distort the film too little about it. It may find none where a hybrid would, and the hybrids' single points may bind one too weakly. That, or a missed form, would make the correlation energy U too low. A formation energy has the Fermi level at the same method's conduction edge, counts N from ½N₂ and O from ½O₂ at rest, and has Kumagai and Oba's correction for a charge's images. A level (q/q′) is the Fermi level at which those charges' lowest forms tie. Unless they say otherwise, levels are counted from the same method's conduction edge in the perfect cell, with its atoms at rest, so a positive one is in the band. The valence edge is that cell's highest filled level, and a level under it means that the holes would rather be in the band. Two charges' forms may lie at different places, and what is calculated from both then includes the energy of that move. The edges are from a 2×2×2 mesh through Γ. Electrons that spread over more than a quarter of the atoms are the band's, and give no value. Atoms' charges and spins, lengths and harmonic wavenumbers are r²SCAN's, the last with all but the defect's own atoms held. A free energy adds the ideal gases, those atoms' modes and an O₂'s spin states, less the chosen O's three modes for each O of the film that those atoms include or replace, and no other change in the film's vibrations or edges. To see whether the glass itself had relaxed, each of r²SCAN's forms was undone and relaxed, which can miss a gain. A form one hop away wasn't, and may include one. It's the end of a hop that was recorded, and others may end lower. In, Ga and Zn count as bonded to O, F or N within 2.65, 2.35 and 2.5 Å, and to Cl within 0.35 more. Two anions are bonded within 2.1 Å, or 2.3 with Cl. A metal's count of O leaves out an added O₂. Its bond to O is broken or made if it passes that length by 0.15 Å on both sides. Coordinates are in Å from the middle of the defect's anions, or from the O that has most of a lone hole, as are a form's distances to the chosen site and to other forms. The film's change leaves out any atom that is added or taken out, with its bonds.", "film's_making": "The film is modelled by 8 cubic, periodic and stoichiometric cells of 168 atoms, with no surface and no hydrogen of their own. A learned potential cooled each from a melt, at 10 K/ps from 1,900 to 700 K, in a swollen box that it then released, which left it less dense, with wider voids. r²SCAN relaxed the cells to zero pressure, though a cube keeps a shear stress of about 1 GPa, and aged them: it put a vacancy (neutral, and +2) or a proton at each O, or a hydride beside each metal atom, relaxed, undid that and relaxed again, and kept any form that was over 0.04 eV lower with no O–O or metal–metal bond. A wider search can still find lower ones. A sputtered or ALD film isn't made so, and its structure may differ.", "known_errors": "At 30 sites of ten such defects in three compositions, r²SCAN's search was repeated with up to twice the starts and other random shakes. Of their 55 forms, 51 kept their energy within 0.05 eV. The other four differed by 0.3 to 0.5 eV (20 to 35% of r²SCAN's mean gap), two each way, so a search can miss a lower form. In cells four times as large, relaxed again in r²SCAN at the lower cutoff and with no new search, 55 formation energies moved by 0.13 eV, and 39 levels by 0.12 (root mean squares; both about 9% of that gap). Those of charged added O, of two holes and of two trapped electrons moved by up to 0.5. At the same structures, 16 r²SCAN levels differed in VASP by 0.04 eV, and 47 formation energies by 0.08 (root mean squares; 3 and 6% of that gap). From each method's conduction edge, 27 two-electron levels of added O, and of N, F or Cl in an O's place, lay on average 0.60 eV higher in r²SCAN than in the RPA with G₀W₀'s edge, and 0.42 higher in HSE06 (20 and 14% of G₀W₀'s gap). DD-PBE0's and HISS's differed from the RPA's by 2 and 4% of it (root mean squares).", "lab_check": "No energy or level of this defect in an amorphous film was compared with a measurement, so those and their trends with composition are unchecked. In crystals, the enthalpies of making Zn₃N₂, GaN and InN from their metals' oxides and N₂, with O₂ given off, were compared with measured ones, at 298 K and with r²SCAN's harmonic modes. HSE06's were 8% too low (0.39 eV for each N; a root mean square), which misses our bar of 0.2 eV, DD-PBE0's 8%, r²SCAN's 6% and HISS's 3%. HSE06's changes between metals were off by 22% of the measured changes, within our bar of 50%. In crystalline ZnO, the (0/−1) level's depth under the conduction edge was compared with a measured optical threshold. HSE06's was 45% too shallow (0.95 eV), which misses our bar of 0.3 eV, r²SCAN's 72%, DD-PBE0's 30% and HISS's 27%, though a threshold can overstate a level's depth. There HSE06 puts most of the neutral form's hole on N, as is observed. The level's change between oxides is unchecked. HSE06's gap of amorphous InGaZnO₄ is 21% under measured ones, and DD-PBE0's and HISS's are 8 to 9% over.", "cell": {"atoms": "In24 Ga24 Zn24 O96", "side_Å": 13.11, "film's_density_g/cm³": 5.53}, "site": "cell 1, site 111 (InGa2), an O that was chosen at random, apart from its cell's others", "that_O_in_the_perfect_film": {"its_metals_(and_how_many_O_each_has)": "Ga at 1.81 Å (4 O), Ga at 1.90 Å (4 O), In at 2.14 Å (6 O)", "Bader_charge_e": -1.31, "electron's_potential_energy_over_the_mean_at_O_eV": 0.33, "atoms_within_3.5_Å_of_it_xyz": "O 0.00 0.00 0.00; Ga 0.52 -1.62 0.62; Ga 1.00 1.61 0.01; In -0.69 0.15 -2.02; O 0.17 2.05 -1.60; O 1.14 -1.27 -2.22; O -0.39 -1.77 2.24; O 2.79 0.93 -0.06; O 0.50 2.46 1.59; Zn 2.69 -0.84 -1.06; O -0.24 -2.98 -0.39; O 2.34 -1.79 0.66; O -2.76 0.23 -1.62; O -2.51 1.48 1.38; O 1.75 -0.03 2.85"}, "cell's_gap_eV": {"r²SCAN": 1.36, "HSE06": 2.53, "DD-PBE0": 3.64, "HISS": 3.42, "HSE06, relaxed": 2.61}, "calculated_static_permittivity_in_the_correction": 11.0, "charges": [{"charge": "+1", "starting_structures": "42", "it_is": "N bonded to an O", "bonds": ["O–N at 1.454 Å"], "its_anions": [{"atom": "O", "its_metals_(and_how_many_O_each_has)": "Ga at 1.90 Å (4 O)", "Bader_charge_e": -0.83}, {"atom": "N", "its_metals_(and_how_many_O_each_has)": "Ga at 1.94 Å (3 O), Ga at 1.95 Å (3 O), Ga at 1.99 Å (4 O)", "Bader_charge_e": -0.92}], "from_the_chosen_site_Å": 1.64, "film's_change": {"furthest_move": "O by 1.96 Å", "move_over_0.5_Å": "3 O, 2 Ga and 1 Zn", "bonds_broken": "3 Ga–O and 2 Zn–O", "bonds_made": "3 Ga–O and 1 Zn–O"}, "atoms_within_3.5_Å_xyz": "O -0.03 0.53 -0.50; N 0.03 -0.53 0.50; Ga 0.88 -0.03 2.16; Ga 1.23 -1.98 -0.16; Ga 1.11 2.04 -0.66; Ga -1.38 -1.76 1.07; O 2.05 1.16 1.48; O 0.27 -2.37 -1.70; O 2.80 -1.01 -0.52; O -0.07 -3.07 1.07; O -2.30 2.48 0.17; In -0.50 1.02 -3.24; O 0.22 2.67 -2.23; O -0.13 0.88 3.38; O 0.68 3.39 0.52", "its_own_atoms'_wavenumbers_cm⁻¹": [901, 670, 545, 496, 361, 218], "highest_filled_Kohn–Sham_level,_where_it's_over_the_valence_edge_and_lies_at_the_defect,_from_the_conduction_edge_eV": {"HSE06, relaxed": -2.41}, "formation_energy_eV": {"r²SCAN": 5.86, "HSE06": 5.97, "DD-PBE0": 6.51, "HISS": 6.68, "HSE06, relaxed": 5.97}, "of_which_the_images'_correction_in_r²SCAN_eV": 0.12, "to_add_for_a_free_energy_eV": {"against": "1 bar of N₂ and 0.2 bar of O₂"}}, {"charge": "0", "starting_structures": "7, of which 1 shared their charge with a band, or had no bond to hold it", "its_anions": [{"atom": "N", "its_metals_(and_how_many_O_each_has)": "Ga at 1.85 Å (3 O), Ga at 1.87 Å (3 O), Ga at 1.88 Å (3 O)", "Bader_charge_e": -1.24, "spin": 0.69}], "atoms_with_at_least_0.1_of_the_hole's_spin": [{"atom": "N", "its_metals_(and_how_many_O_each_has)": "Ga at 1.85 Å (3 O), Ga at 1.87 Å (3 O), Ga at 1.88 Å (3 O)", "Bader_charge_e": -1.24, "spin": 0.69, "is_the_defect's_own_atom": true}, {"atom": "O", "its_metals_(and_how_many_O_each_has)": "Ga at 1.84 Å (3 O), Zn at 2.08 Å (4 O), In at 2.13 Å (5 O)", "Bader_charge_e": -1.23, "spin": 0.16, "from_the_first_Å": 2.69, "is_the_defect's_own_atom": false}], "from_the_chosen_site_Å": 2.92, "film's_change": {"furthest_move": "O by 2.85 Å", "move_over_0.5_Å": "1 O", "bonds_broken": "2 Ga–O", "bonds_made": "1 In–O and 1 Ga–O"}, "atoms_within_3.5_Å_xyz": "N 0.00 0.00 0.00; Ga -1.29 -1.28 0.36; Ga 1.06 0.62 1.41; Ga 0.91 0.18 -1.63; O -0.09 -2.68 0.24; O 2.12 1.86 0.65; O 0.36 1.82 -2.22; O 0.15 -1.16 -2.66; O -1.89 -0.93 2.05; O 0.01 1.59 2.56; O 1.74 -0.80 2.39; O 2.74 0.09 -1.60; O -2.63 -1.81 -0.82; Ga -1.64 0.79 2.78", "formation_energy_eV": {"r²SCAN": 4.51, "HSE06": 4.63, "DD-PBE0": 4.64, "HISS": 4.71, "HSE06, relaxed": 4.62}}, {"charge": "−1", "starting_structures": "25", "it_is": "a nitride ion", "its_anions": [{"atom": "N", "its_metals_(and_how_many_O_each_has)": "Ga at 1.87 Å (3 O), Ga at 1.95 Å (3 O), Zn at 2.00 Å (4 O), In at 2.11 Å (4 O)", "Bader_charge_e": -1.59}], "from_the_chosen_site_Å": 1.0, "film's_change": {"furthest_move": "O by 1.47 Å", "move_over_0.5_Å": "2 O and 1 Ga", "bonds_broken": "1 In–O and 1 Ga–O", "bonds_made": "1 In–O and 2 Ga–O"}, "atoms_within_3.5_Å_xyz": "N 0.00 0.00 0.00; Ga -0.08 -1.44 1.19; Ga 0.44 1.81 0.59; Zn 1.83 -0.66 -0.49; In -1.48 0.60 -1.38; O -0.60 2.47 -0.83; O 2.30 1.37 0.74; O 1.78 -1.62 1.38; O -0.91 -2.85 0.32; O 0.98 -2.16 -2.02; Ga -0.74 -2.80 -1.54; O -1.04 -1.39 2.79; O -1.71 -1.36 -2.46; O -0.10 2.76 2.14", "its_own_atoms'_wavenumbers_cm⁻¹": [775, 582, 434], "formation_energy_eV": {"r²SCAN": 4.25, "HSE06": 4.06, "DD-PBE0": 3.64, "HISS": 3.93, "HSE06, relaxed": 4.02}, "of_which_the_images'_correction_in_r²SCAN_eV": 0.06, "to_add_for_a_free_energy_eV": {"against": "1 bar of N₂ and 0.2 bar of O₂", "100 °C": -0.05}}], "between_the_charges'_forms_in_r²SCAN_Å": {"+1 and 0": 1.3, "+1 and −1": 2.2, "0 and −1": 3.3}, "levels_from_the_conduction_edge_eV": {"(+1/−1)": {"r²SCAN": -0.8, "HSE06": -0.96, "DD-PBE0": -1.44, "HISS": -1.37, "HSE06, relaxed": -0.98}, "(+1/0)": {"r²SCAN": -1.35, "HSE06": -1.34, "DD-PBE0": -1.87, "HISS": -1.98, "HSE06, relaxed": -1.36}, "(0/−1)": {"r²SCAN": -0.26, "HSE06": -0.57, "DD-PBE0": -1.0, "HISS": -0.77, "HSE06, relaxed": -0.6}}, "those_levels_over_the_valence_edge_eV": {"(+1/−1)": {"r²SCAN": 0.55, "HSE06": 1.58, "DD-PBE0": 2.21, "HISS": 2.04, "HSE06, relaxed": 1.63}, "(+1/0)": {"r²SCAN": 0.01, "HSE06": 1.19, "DD-PBE0": 1.77, "HISS": 1.44, "HSE06, relaxed": 1.25}, "(0/−1)": {"r²SCAN": 1.1, "HSE06": 1.96, "DD-PBE0": 2.64, "HISS": 2.64, "HSE06, relaxed": 2.01}}, "correlation_energy_U,_the_second_electron's_level_less_the_first's_eV": {"r²SCAN": 1.09, "HSE06": 0.77, "DD-PBE0": 0.87, "HISS": 1.2, "HSE06, relaxed": 0.76}, "stablest_of_these_charges_at_the_conduction_edge,_before_any_hop": {"r²SCAN": "−1", "HSE06": "−1", "DD-PBE0": "−1", "HISS": "−1", "HSE06, relaxed": "−1"}, "those_methods_agree_on_it": true, "formation_energy_of_this_site's_bare_vacancy,_before_any_settling_elsewhere,_by_charge_eV": {"+2": {"r²SCAN": 2.84, "HSE06": 3.03, "DD-PBE0": 3.98, "HISS": 3.95, "HSE06, relaxed": 3.08}, "0": {"r²SCAN": 3.54, "HSE06": 3.33, "DD-PBE0": 3.42, "HISS": 3.75, "HSE06, relaxed": 3.31}}, "energy_of_filling_it_from_½N₂,_with_electrons_at_the_conduction_edge_eV": {"from charge 0 to −1": {"r²SCAN": 0.71, "HSE06": 0.73, "DD-PBE0": 0.22, "HISS": 0.19, "HSE06, relaxed": 0.71}, "from charge +2 to −1": {"r²SCAN": 1.41, "HSE06": 1.02, "DD-PBE0": -0.34, "HISS": -0.02, "HSE06, relaxed": 0.94}}, "note_on_the_runs": "A run of rough relaxations has up to four, with the time of all and the steps of the longest.", "run_times": ["rough r²SCAN relaxations of a search, in our DFT code, 41 runs (168 atoms): 67 to 2,444 s each on 4 vCPUs (AMD EPYC, Intel Xeon).", "relaxations with a learned potential, and not DFT, 2 runs (168 atoms): 8 to 9 s each on one shared H100.", "r²SCAN relaxation and single point, in our DFT code, 3 runs (168 atoms): 272 to 693 s each on 8 vCPUs (Intel Xeon).", "single points in HSE06, DD-PBE0, HISS, with the search for lower states, in our DFT code, 3 runs (168 atoms): 54 to 96 s each on one H100.", "HSE06 relaxation and single point, in our DFT code, 3 runs (168 atoms): 27 to 43 s each on one H100.", "r²SCAN force constants by finite differences, in our DFT code, 3 runs (168 atoms): 247 to 864 s each on 8 vCPUs (AMD EPYC, Intel Xeon).", "the molecule N₂ in each method, with its modes, in our DFT code (2 atoms): 175 s on 8 vCPUs (AMD EPYC).", "the molecule O₂ in each method, in our DFT code (2 atoms): 229 s on 8 vCPUs (AMD EPYC).", "rough r²SCAN relaxations of a search, in our DFT code (168 atoms): 42 s on 8 vCPUs (AMD EPYC).", "r²SCAN relaxation and single point, in our DFT code (168 atoms): 12 s on one H200.", "single points in HSE06, DD-PBE0, HISS, with the search for lower states, in our DFT code (168 atoms): 39 s on one H200.", "HSE06 relaxation and single point, in our DFT code (168 atoms): 20 s on one H200.", "single points in r²SCAN, HSE06, DD-PBE0, HISS, with the search for lower states, in our DFT code (168 atoms): 120 s on one H200.", "single points in HSE06, with the search for lower states, in our DFT code (168 atoms): 39 s on one H200."]}